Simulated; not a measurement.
{"formula": "Ba3GaO", "space_group": "Pnma", "property": "band gap", "method": {"name": "HSE06, without phonons or spin–orbit coupling", "program": "dft", "known_error": "In our tests HSE06 closed several narrow gaps, of up to 0.3 eV, and an optical one of 0.75 eV. A zero can also be false where the real crystal has a lower symmetry."}, "notes": ["The calculation keeps the crystal's symmetry, so it could miss a gap that needs orbitals or charges to order, or atoms to pair."], "structure": {"cell": {"a": 7.641, "b": 10.701, "c": 7.594}, "sites": [["Ba", "4c", 0.005, 0.25, 0.072], ["Ba", "8d", 0.2369, 0.0361, 0.7352], ["Ga", "4c", 0.4851, 0.25, 0.9916], ["O", "4a", 0, 0, 0]], "relaxed_in": "r²SCAN+rVV10", "starting_structure": "a guess, made by putting other elements into another crystal's structure, and relaxing or resizing it with learned potentials"}, "values": {"band_gap_eV": 0.0}, "ground_state": {"method": "r²SCAN+rVV10", "program": "dft", "energy_above_hull_meV_per_atom": 0, "band_gap_eV": 0.0, "magnetic_order": "none"}, "run_times": {"this_property": ["HSE06 single point with band energies (20 atoms, 24 k-points, bands at 8 k-points): 6.0 min on 32 vCPUs (AMD EPYC)."]}}